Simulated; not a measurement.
{"formula": "Au3SnP7", "space_group": "P2_1/m", "property": "point defect", "of": {"defect": "S on P's site", "site": ["P", "4f", 0.2812, 0.0917, 0.195]}, "method": {"name": "r²SCAN supercell at one k-point, searched from several starting structures in PBEsol, corrected for its size, and set against HSE06's band edges", "program": "VASP 6.6.1, with our DFT code for the band edges and the permittivity, and pydefect 0.10.1 for the correction"}, "notes": ["Only the nearest neighbours are listed, so longer bonds may be left out."], "caution": "The crystal's structure or ground state is in some doubt; see the notes after the results.", "structure": {"cell": {"a": 6.331, "b": 11.06, "c": 6.449, "beta": 108.72}, "sites": [["Au", "2e", 0.0715, 0.25, 0.3157], ["Au", "4f", 0.3146, 0.6, 0.6881], ["Sn", "2e", 0.69, 0.25, 0.9585], ["P", "2e", 0.2635, 0.25, 0.7146], ["P", "4f", 0.1653, 0.0788, 0.8337], ["P", "4f", 0.2004, 0.5882, 0.2908], ["P", "4f", 0.2812, 0.0917, 0.195]], "relaxed_in": "r²SCAN", "starting_structure": "a calculated one from the Materials Project"}, "values": {"host_band_gap_eV": 0.47, "stable_charges": [1, 0], "transition_levels": [{"charges": "+1/0", "above_valence_band_eV": 0.46, "below_conduction_band_eV": 0.01, "kind": "shallow donor"}], "formation_energy_with_fermi_level_at_valence_band_top_eV": {"+1": 1.16, "0": 1.62, "-1": 2.47}, "formation_energy_with_fermi_level_in_mid_gap_eV": 1.4, "growth_for_these_energies": {"favours_the_defect": "most", "chemical_potentials_from_elements_at_0_K_eV": {"S": -0.7, "P": -0.01}, "in_equilibrium_with": ["solid Au₂P₃ from the Materials Project", "solid AuP₁₀ (structure by analogy)", "solid SnS from the Materials Project"]}}, "ground_state": {"method": "r²SCAN", "program": "our DFT code", "energy_above_hull_meV_per_atom": 0, "magnetic_order": "none"}, "notes_on_the_results": {"notes": ["Charges from +1 to −1 were calculated, in a supercell of 66 atoms whose images lie 10.4 Å apart. There, at one mean-value k-point, away from Γ, VASP relaxed 14 defect structures with PBEsol, and then, with r²SCAN, the best at each charge that the defect held. A relaxation stops, often at its first step in the second functional, once it is predicted to gain under 4 meV more in the first or 8 meV in the second, and that gain is counted. One that runs out of steps may have up to 50 meV left. The size correction (after Kumagai and Oba) uses a static permittivity of 16.7 to 19.2 by axis, from our DFT code's perturbation theory with r²SCAN. That functional gives this crystal a direct gap of only 0.41 eV, so the permittivity is a rough one, from a coarse k-mesh that avoids the points of high symmetry. Of three sites it is on the one that is lowest at a charge of +1, by 0.06 and 0.28 eV in PBEsol. Its other charges were started only there, and on another site its levels may differ. Of the four sites that P has, only three were calculated.", "Aligned by the mean electrostatic potential, HSE06's valence-band top lies 0.25 eV below r²SCAN's, and its conduction-band bottom 0.09 eV above r²SCAN's, whose gap is 0.13 eV with the supercell's settings. These values leave out spin–orbit coupling, which widens the ground state's gap by 0.02 eV. Unless it is said below, a deep level stays put while those edges move, so its depth changes by that edge's shift.", "The level (+1/0) is shallow: no deeper state of its electron was found by a search that began in PBEsol, and a hydrogen-like model with a calculated band mass of 0.27 free-electron masses binds it by roughly 0.012 eV. No negative state was found to be stable in the gap (though the crossing (+1/−1) lies only 0.18 eV inside the conduction band).", "At a charge of +1, it has 2 P at 2.14 to 2.20 Å, where P had 2 P at 2.20 Å and 2 Au at 2.43 to 2.47 Å (of which 2 Au are now 2.70 Å away).", "At a charge of −1 it or the atoms near it can rearrange, but the best such structure that was found misses being stable by 0.38 eV where it comes nearest: it has 1 P at 2.06 Å and 2 Au at 2.54 to 2.59 Å, where P had 2 P at 2.20 Å and 2 Au at 2.43 to 2.47 Å (of which 1 P is now 3.04 Å away), and lies 0.9 Å off the site.", "The remaining notes are on the crystal's structure and ground state.", "In r²SCAN, a gap as narrow as this crystal's is often half the real one, or less."], "on_the_method": {"known_error": "Twenty donors' levels were 0.15 eV from measured ones on average, but the seven deeper than 0.1 eV were 0.4 off and the worst 1.4; formation energies were 0.5 eV off for Schottky and Frenkel pairs, nearly all in halides, and a like calculation of neutral oxygen vacancies was 0.8 eV off."}}, "run_times": {"this_property": ["Our DFT code, r²SCAN single point (22 atoms, 24 k-points): 18 s on 4 vCPUs (AMD EPYC).", "Our DFT code, HSE06 single point with band energies, 3 runs (22 atoms, 40 k-points): from 3.0 min (bands at 4 k-points) to 4.3 min (bands at 10 k-points) on 32 vCPUs (AMD EPYC), summing to 12 min.", "Our DFT code, r²SCAN single point with band energies (22 atoms, 48 k-points, bands at 4 k-points): 10 s on 16 vCPUs (AMD EPYC).", "Our DFT code, r²SCAN DFPT permittivity and Born charges with their ground state (22 atoms, 18 k-points): 3.5 min on 16 vCPUs (AMD EPYC).", "Our DFT code, r²SCAN DFPT Γ-point phonons with their ground state (22 atoms, 18 k-points): 26 min on 16 vCPUs (AMD EPYC).", "pydefect, finite-size charge corrections, 13 runs: 2 s each on 4 vCPUs (AMD EPYC), summing to 26 s.", "Its runs, timed or not, include those on the perfect crystal, and any on an element, but not those behind its hull of competing phases."]}}